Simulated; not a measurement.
{"material": "amorphous Si₆₇Ti₁₅Al₁₀P₈ oxide", "family": "silicate glasses and oxynitrides", "design": {"base": "Si", "second": "Al", "second_percent": 10, "third": "Ti", "third_percent": 15, "fourth": "P", "fourth_percent": 8, "nitrogen": 0}, "nominal_atomic_percent": {"Al": 3.34, "O": 66.56, "P": 2.68, "Si": 22.41, "Ti": 5.02}, "method": "One cell of this glass, which learned potentials quenched from the melt and DFT then relaxed. One cell's values scatter about the glass's. Springs kept the hot anions from pairing. So fast a quench leaves more disorder than a real glass has, and the composition may really crystallise or unmix. VASP then calculated the cells in r²SCAN+rVV10 at one k-point, without spin. A cell counts as relaxed if no force is over 0.15 eV/Å. A learned potential proposes how the ions follow a strain or a field, and directions in which it slides are pinned. That can leave one cell's modulus a fifth too high. The moduli are Voigt's averages, an upper bound. Neighbours are counted within 1.32 times the cation's usual distance to its three nearest anions, and their means are over the cations. The mean bond length averages each kind of bond's median. The formation energy is from the elements' crystals and molecules, whose runs had their own cutoff and k-meshes, with no correction. The electrons' responses are plain r²SCAN's. The spectrum is of independent electrons on a finer mesh, with the empty bands raised by HSE06's shift. Tauc's line is fitted where α is 30,000 to 100,000 per cm, and no gap is given where it ends well below the cells' lowest transitions. The index is at 633 nm, from ε∞ in a finite field, with that spectrum's dispersion.", "check_against_measurements": {"summary": "Against measurements on dense films and bulk glasses of oxides and oxynitrides, this method's mean error, and its root-mean-square error in a change, were: density 1% low and 5% (45 cases); Young's modulus 18% low and 21% (29 cases); index 1% high and 3% (34 cases); dielectric constant κ 3% low and 37% (76 cases); Tauc gap 13% low and 23% (31 cases, and 1 with no value). Over amorphous materials of all sorts, they were 1% high and 2% for 50 bond lengths, and 1% high and 13% for 53 coordination numbers. No formation energy or thermal conductivity was compared.", "properties": {"density": {"bar": "met", "least_change_taken_as_resolved": "12%"}, "Young's modulus": {"bar": "missed, with an error in a change of 21% (23% among films), against a bar of 11% and 64% for predicting no change", "least_change_taken_as_resolved": "26%"}, "refractive index": {"bar": "missed, with an error in a change of 4.1% among films, against a bar of 3.5% and 19% for predicting no change", "least_change_taken_as_resolved": "7%"}, "dielectric constant κ": {"bar": "missed, with an error in a change of 37% (45% among films), against a bar of 15% and 90% for predicting no change", "least_change_taken_as_resolved": "57%"}, "Tauc gap": {"bar": "missed, with an error in a change of 23%, against a bar of 9% and 39% for predicting no change", "least_change_taken_as_resolved": "26%"}, "mean bond length": {"bar": "missed, with an error in a change of 2.7% among films, against a bar of 2% and 22% for predicting no change", "least_change_taken_as_resolved": "4%"}, "mean coordination number": {"bar": "missed, with an error in a change of 13% (15% among films), against a bar of 10% and 69% for predicting no change", "least_change_taken_as_resolved": "17%"}}}, "atoms_in_the_cell": {"Al": 3, "O": 66, "P": 3, "Si": 22, "Ti": 5}, "density_g_per_cm3": 2.629, "youngs_modulus_gpa": 63.577, "mean_coordination": 4.182, "mean_bond_length_angstrom": 1.67, "formation_energy_ev_per_atom": -2.961, "static_dielectric_constant": 5.726, "refractive_index": 1.619, "tauc_gap_ev": 4.638, "bulk_modulus_gpa": 41.961, "shear_modulus_gpa": 25.482, "electronic_dielectric_constant": 2.567, "hse06_gap_between_levels_at_gamma_ev": 3.807, "failures": [], "structure_from_the_learned_potential": {"cubic_cell_side_angstrom": 10.945, "positions_angstrom": {"Al": [[8.948, 1.158, 1.891], [9.966, 3.835, 3.004], [7.714, 1.847, 8.945]], "O": [[1.161, 9.931, 4.668], [5.853, 5.525, 8.097], [1.571, 0.928, 10.632], [5.428, 9.902, 7.154], [3.654, 1.565, 9.124], [7.241, 6.892, 1.481], [9.484, 0.027, 0.44], [4.718, 10.356, 4.601], [3.196, 8.472, 3.647], [5.557, 5.924, 10.691], [4.65, 3.887, 6.474], [3.738, 10.341, 10.531], [10.795, 5.314, 8.382], [10.719, 5.319, 2.59], [8.431, 7.552, 4.354], [1.687, 6.311, 9.822], [7.138, 5.654, 5.613], [2.184, 7.731, 5.88], [5.527, 7.919, 8.802], [8.567, 1.554, 7.43], [10.444, 10.746, 7.784], [4.668, 7.646, 6.188], [2.299, 3.221, 5.18], [8.365, 1.497, 3.507], [7.203, 8.024, 6.722], [9.619, 2.902, 1.522], [3.371, 7.89, 0.358], [0.591, 7.592, 3.741], [7.608, 4.49, 0.773], [8.733, 2.931, 9.867], [0.391, 7.728, 8.261], [6.883, 3.004, 5.471], [6.025, 8.355, 3.507], [1.159, 7.095, 1.316], [4.589, 9.745, 1.938], [2.262, 1.199, 3.65], [0.243, 2.006, 6.478], [0.576, 9.448, 10.426], [5.3, 4.869, 2.04], [8.918, 4.126, 6.704], [2.123, 10.397, 8.459], [5.141, 1.321, 6.418], [7.542, 1.741, 0.953], [7.65, 9.254, 0.558], [8.677, 4.3, 4.03], [3.003, 3.454, 2.502], [9.166, 9.06, 9.742], [0.352, 4.706, 5.944], [3.894, 4.074, 9.002], [9.601, 7.691, 1.826], [10.237, 6.697, 10.351], [0.032, 2.737, 4.049], [2.014, 9.913, 1.57], [9.459, 6.648, 6.522], [7.647, 0.147, 9.625], [10.745, 0.467, 2.443], [7.151, 10.845, 5.412], [3.035, 5.267, 0.749], [4.62, 2.506, 4.211], [3.291, 5.957, 7.279], [3.533, 5.906, 4.713], [6.097, 2.502, 9.124], [4.455, 3.028, 0.318], [9.736, 0.297, 5.295], [8.377, 9.965, 3.222], [7.734, 6.732, 9.67]], "P": [[8.429, 10.181, 10.52], [3.412, 6.732, 5.907], [0.287, 6.54, 9.221]], "Si": [[4.431, 4.836, 7.716], [7.9, 4.227, 5.397], [1.767, 8.446, 4.423], [0.717, 3.216, 5.461], [6.171, 6.519, 9.331], [5.706, 8.337, 7.251], [5.603, 10.843, 5.864], [4.639, 9.206, 3.463], [2.35, 6.64, 0.38], [3.971, 4.137, 1.406], [6.425, 5.532, 1.082], [8.027, 6.984, 5.81], [9.912, 0.99, 6.829], [3.056, 2.616, 3.866], [4.616, 2.757, 9.66], [8.331, 0.18, 4.376], [3.426, 9.436, 0.872], [10.937, 6.872, 2.404], [5.325, 2.718, 5.644], [8.303, 3.068, 0.451], [10.089, 5.212, 6.891], [2.789, 0.354, 9.65]], "Ti": [[7.75, 8.257, 2.88], [0.606, 0.614, 4.04], [0.523, 9.567, 8.655], [8.669, 7.569, 0.037], [0.651, 10.749, 0.744]]}}, "structure_relaxed_by_dft": {"cubic_cell_side_angstrom": 10.965, "positions_angstrom": {"Al": [[8.965, 1.158, 1.901], [9.99, 3.841, 3.016], [7.725, 1.843, 8.968]], "O": [[1.168, 9.951, 4.68], [5.867, 5.526, 8.11], [1.566, 0.933, 10.647], [5.434, 9.913, 7.156], [3.665, 1.577, 9.15], [7.266, 6.905, 1.479], [9.492, 0.02, 0.454], [4.73, 10.38, 4.601], [3.206, 8.49, 3.654], [5.568, 5.938, 10.707], [4.653, 3.887, 6.484], [3.731, 10.363, 10.547], [10.841, 5.339, 8.387], [10.711, 5.341, 2.603], [8.44, 7.54, 4.354], [1.692, 6.329, 9.839], [7.155, 5.652, 5.63], [2.192, 7.739, 5.887], [5.526, 7.923, 8.804], [8.572, 1.554, 7.446], [10.458, 10.771, 7.8], [4.672, 7.652, 6.191], [2.299, 3.203, 5.194], [8.38, 1.483, 3.517], [7.21, 8.034, 6.723], [9.631, 2.907, 1.538], [3.371, 7.91, 0.363], [0.596, 7.615, 3.737], [7.619, 4.498, 0.765], [8.752, 2.912, 9.9], [0.406, 7.754, 8.282], [6.896, 3.006, 5.491], [6.036, 8.377, 3.501], [1.152, 7.101, 1.31], [4.595, 9.768, 1.937], [2.27, 1.206, 3.632], [0.221, 2.028, 6.503], [0.572, 9.477, 10.44], [5.313, 4.889, 2.041], [8.936, 4.134, 6.737], [2.125, 10.438, 8.464], [5.156, 1.32, 6.424], [7.552, 1.746, 0.975], [7.654, 9.27, 0.567], [8.708, 4.283, 4.06], [3.014, 3.472, 2.511], [9.173, 9.079, 9.773], [0.348, 4.715, 5.945], [3.907, 4.084, 9.017], [9.621, 7.713, 1.817], [10.259, 6.718, 10.351], [0.038, 2.736, 4.056], [2.009, 9.937, 1.567], [9.471, 6.66, 6.544], [7.672, 0.148, 9.655], [10.765, 0.479, 2.441], [7.168, 10.856, 5.421], [3.044, 5.283, 0.749], [4.629, 2.511, 4.221], [3.301, 5.967, 7.287], [3.533, 5.908, 4.727], [6.113, 2.511, 9.151], [4.463, 3.043, 0.323], [9.763, 0.301, 5.308], [8.421, 9.963, 3.243], [7.743, 6.75, 9.686]], "P": [[8.437, 10.196, 10.553], [3.419, 6.74, 5.916], [0.299, 6.564, 9.233]], "Si": [[4.44, 4.843, 7.725], [7.92, 4.224, 5.424], [1.775, 8.46, 4.431], [0.715, 3.219, 5.474], [6.18, 6.529, 9.341], [5.709, 8.348, 7.253], [5.616, 10.859, 5.87], [4.648, 9.229, 3.463], [2.353, 6.655, 0.381], [3.981, 4.154, 1.41], [6.439, 5.548, 1.077], [8.04, 6.989, 5.82], [9.922, 0.994, 6.844], [3.065, 2.623, 3.87], [4.628, 2.768, 9.683], [8.355, 0.166, 4.39], [3.426, 9.458, 0.872], [10.952, 6.893, 2.404], [5.337, 2.721, 5.656], [8.314, 3.071, 0.464], [10.113, 5.225, 6.906], [2.79, 0.365, 9.665]], "Ti": [[7.76, 8.269, 2.888], [0.624, 0.606, 4.031], [0.534, 9.597, 8.666], [8.689, 7.58, 0.034], [0.648, 10.778, 0.743]]}}, "run_times": ["melt and quench on the learned potential PET-MAD-S 1.6 (with VASP's single points, to correct its pressure), 6 runs (99 to 101 atoms): 2,889 to 9,259 s each on 4 vCPUs (AMD EPYC, Intel Xeon).", "r²SCAN+rVV10 relaxation in VASP, 6 runs (99 to 101 atoms): 201 to 1,066 s each on 16 vCPUs (AMD EPYC, Intel Xeon).", "r²SCAN response to a field in VASP, 4 runs (99 to 101 atoms): 1,484 to 2,214 s each on 16 vCPUs (AMD EPYC).", "r²SCAN response to a field in VASP (again, by damped steps, as the Born charges had missed their sum rule), 3 runs (99 atoms): 1,552 to 1,980 s each on 16 vCPUs (AMD EPYC, Intel Xeon).", "r²SCAN+rVV10 force constants in VASP, 4 runs (99 to 101 atoms): 757 to 1,051 s each on 16 vCPUs (AMD EPYC, Intel Xeon).", "r²SCAN+rVV10 elastic constants in VASP, 6 runs (99 to 101 atoms): 971 to 1,372 s each on 16 vCPUs (AMD EPYC, Intel Xeon).", "HSE06 levels in VASP, 4 runs (99 to 101 atoms): 156 to 265 s each on 16 vCPUs (AMD EPYC, Intel Xeon).", "r²SCAN optical spectrum in VASP, 4 runs (99 to 101 atoms): 473 to 826 s each on 16 vCPUs (AMD EPYC, Intel Xeon)."]}